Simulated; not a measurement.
{"formula": "Ba5Ag3", "space_group": "P4/ncc", "property": "electric field gradients and quadrupole couplings", "method": {"name": "r²SCAN", "program": "dft", "known_error": "These runs use the DFT code's usual PAW data, as the ground state did."}, "notes": ["The gradients are for atoms at rest. Vzz is the tensor's principal value of largest size. A coupling is the size of eQVzz/h, for the isotope's tabulated quadrupole moment Q (Stone, IAEA, INDC(NDS)-0833, 2021). A site's number counts its element's sites in the structure's order.", "The remaining notes are on the crystal's structure and ground state.", "r²SCAN can give a metal moments that are too large, or that the real one lacks, and can choose the wrong order."], "caution": "Some of these results are doubtful; see the notes after them.", "structure": {"origin_choice": 2, "cell": {"a": 8.875, "c": 16.812}, "sites": [["Ba", "4c", 0.25, 0.25, 0.2222], ["Ba", "16g", 0.0631, 0.5963, 0.1076], ["Ag", "4c", 0.25, 0.25, 0.0091], ["Ag", "8f", 0.1336, 0.8664, 0.25]], "relaxed_in": "r²SCAN", "starting_structure": "a calculated one from the Alexandria database"}, "values": {"sites": {"Ba1": {"Vzz_1e21_V_per_m2": 1.7, "asymmetry": 0.0, "Vzz_axis": "along c (towards a neighbouring Ag)", "isotope": "137Ba", "quadrupole_coupling_size_MHz": 9.72, "highest_NQR_line_MHz": 4.86}, "Ba2": {"Vzz_1e21_V_per_m2": 2.18, "asymmetry": 0.79, "isotope": "137Ba", "quadrupole_coupling_size_MHz": 12.4, "highest_NQR_line_MHz": 6.84}, "Ag1": {"Vzz_1e21_V_per_m2": -1.63, "asymmetry": 0.0}, "Ag2": {"Vzz_1e21_V_per_m2": 5.35, "asymmetry": 0.84}}}, "ground_state": {"method": "r²SCAN", "program": "dft", "energy_above_hull_meV_per_atom": null, "magnetic_order": "ferromagnetic", "kind_of_order_is_decided_in_this_method": false}, "notes_on_the_results": {"notes": ["At Ag1 and Ag2, a coarser mesh of k-points may change the gradient by up to a quarter, or by 0.04 × 10²¹ V/m² where it is small.", "The gradients are those of the magnetic state, whose order, uneven filling of the orbitals or slight distortion can give a site a gradient or an asymmetry that the structure's symmetry forbids. Where it makes a site's atoms differ, the largest is given. Vzz runs from +1.11 to +1.70 at Ba1, from +1.68 to +2.18 at Ba2, from −1.63 to −1.43 at Ag1 and from −4.65 to +5.35 at Ag2. An NQR line leaves out the hyperfine field of that order, which would split it.", "Where the asymmetry is near 1, Vzz's sign and axis say little.", "The remaining notes are on the crystal's structure and ground state.", "In its magnetic order, a distortion shifts atoms by up to 0.04 Å, which is averaged out in the structure that is given.", "We don't give the energy above the hull, which is in doubt."]}, "run_times": {"this_property": ["r²SCAN single point with electric field gradients (32 atoms, 72 k-points, spin-polarised): 14 min on 16 vCPUs (Intel Xeon).", "r²SCAN single point with electric field gradients on a coarser k-mesh as a check (32 atoms, 64 k-points, spin-polarised): 8.8 min on 16 vCPUs (Intel Xeon).", "Together these used 6.0 vCPU-hours."]}}